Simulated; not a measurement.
{"material": "WB₂ on N-terminated diamond(111)", "family": "contacts to diamond", "design": {"semiconductor": "diamond", "face": "(111)", "contact": "WB2", "termination": "N"}, "name": "WB₂ on N-terminated diamond(111)", "semiconductor": "diamond", "semiconductor_face": "(111)", "contact": "WB2", "contact_structure": "relaxed from COD 1510852", "contact_space_group": "P6_3/mmc", "spin": "none, so any magnetic order is left out", "terminating_element": "N", "segregated_element": null, "method": "Periodic cells of alternating semiconductor and contact, each with two interfaces and its own orientation of the contact, which takes the strain. The learned potential PET-MAD chose each cell's endings and arrangement. Our DFT code then relaxed all but the semiconductor's middle in r²SCAN (PAW, 480 eV). A barrier joins r²SCAN's Fermi level to the bulk's HSE06 band edges through the electrostatic potential in that middle, with spin–orbit coupling in the valence edge. It and the interface energy are means of the cell's two interfaces. The interface energy is against the bulk semiconductor and the strained contact, whose strain energy is the learned potential's, at the chemical potentials given, which are in the middle of any range that is left free, and against the pure element for any added atoms. That with no reservoir has each cell at the potentials that favour it least, of those that the two crystals allow. A relaxation has settled once its forces are under 0.12 eV/Å and the next step promises under 0.03 eV, or once they are under 0.35 eV/Å and two steps have gained under 0.03 eV.", "check_against_measurements": {"summary": "This method failed its comparison with measurements on such contacts. Against published hole barriers of 38 contacts on bare or terminated diamond, it was 0.62 eV off (root mean square), and 0.31 eV too high on average. The difference between two contacts or terminations was 0.66 eV off, which ties with the 0.67 eV of predicting none. Compounds and interface energies are unchecked. That comparison came before terminated faces were made to keep their order, and a rerun of most of those cases was no better. The calculated gap is 5.30 eV, against a measured 5.47 (as quoted by Baumann and Nemanich, Journal of Applied Physics 83, 2072, 1998). So these values are this method's, and aren't known to be a real contact's.", "properties": {}}, "notes": ["with one cell, the barrier is that of the arrangement found, and another search could give a different one", "every interface is clean and at 0 K; the search lets the outer 3 to 4 Å of each crystal mix, which for a reactive metal can take up most or all of the contact, as that may be only 11 Å thick", "the search is short and can miss the lowest arrangement, and the barriers have no image lowering or band bending", "the k-mesh is shifted to leave out the zone's centre, so states at a band's very edge aren't sampled; a negative barrier means that the Fermi level lies in the band, and its size is rough", "VASP supplied the band edges' small steps from the k-mesh to the true extrema, and the spin–orbit shift", "each face has one terminating atom for each of its outer atoms, and the search favoured arrangements that keep that layer on it under the contact"], "electron_barrier_eV": 2.92, "hole_barrier_eV": 2.38, "hse06_band_gap_eV": 5.3, "interface_energy_J_per_m2": 2.75, "interface_energy_with_no_reservoir_J_per_m2": 3.02, "values_are": "means over the cells", "cells_without_a_result": 0, "barrier_standard_error_eV": 0.17, "barrier_standard_error_is": "from the 0.17 eV by which such a contact's cells usually scatter", "chemical_potentials_against_the_elements_eV": {"C": 0.0, "W": -0.5, "B": -0.25}, "cells": [{"contact_face": "(0001)", "contact_strains_percent": [-3.4, -3.4], "area_angstrom2": 22.0, "formula": "C80B33N8W18", "electron_barrier_eV": 2.92, "hole_barrier_eV": 2.38, "interface_energy_J_per_m2": 2.75, "rough_electron_barriers_at_the_semiconductors_upper_and_lower_faces_from_the_field_in_its_middle_eV": [2.98, 2.86], "k_mesh": [6, 6, 1], "largest_force_eV_per_angstrom": 0.317, "relaxation_settled": true, "thickest_mixed_layer_angstrom": 0.0, "contact_atoms": 51, "contact_atoms_over_3.6_angstrom_from_the_semiconductors": 45, "structure_from_the_learned_potential": {"lattice_angstrom": [[5.035, 0.0, 0.0], [-2.518, 4.361, 0.0], [-0.656, -1.058, 43.698]], "species": ["B", "B", "B", "W", "W", "W", "B", "B", "B", "N", "N", "N", "N", "C", "C", "C", "C", "C", "C", "C", "C", "C", "C", "C", "C", "C", "C", "C", "C", "C", "C", "C", "C", "C", "C", "C", "C", "C", "C", "C", "C", "C", "C", "C", "C", "C", "C", "C", "C", "C", "C", "C", "C", "C", "C", "C", "C", "C", "C", "C", "C", "C", "C", "C", "C", "C", "C", "C", "C", "C", "C", "C", "C", "C", "C", "C", "C", "C", "C", "C", "C", "C", "C", "C", "C", "C", "C", "C", "C", "C", "C", "C", "C", "N", "N", "N", "N", "W", "W", "W", "B", "B", "B", "B", "B", "B", "W", "W", "W", "B", "B", "B", "B", "B", "B", "W", "W", "W", "B", "B", "B", "B", "B", "B", "W", "W", "W", "B", "B", "B", "B", "B", "B", "W", "W", "W", "B", "B", "B"], "cartesian_positions_angstrom": [[1.648, -0.003, -13.786], [1.686, 2.934, -13.786], [-0.825, 1.433, -13.784], [2.51, 1.454, -12.369], [-0.001, 2.909, -12.283], [-0.003, -0.0, -11.838], [2.501, 0.034, -10.453], [1.292, 2.172, -10.451], [3.75, 2.154, -10.452], [3.749, 0.729, -10.002], [1.27, 0.745, -9.995], [2.524, 2.884, -9.996], [-0.0, 2.906, -9.979], [3.786, 0.72, -8.49], [1.242, 0.72, -8.48], [2.522, 2.922, -8.482], [0.001, 2.906, -8.446], [2.517, 1.452, -7.972], [1.265, 3.639, -7.972], [-0.006, 1.448, -7.968], [-1.261, 3.634, -7.966], [2.517, 1.454, -6.428], [1.262, 3.636, -6.427], [-0.002, 1.452, -6.422], [-1.26, 3.634, -6.423], [2.518, 0.0, -5.912], [1.259, 2.182, -5.911], [0.001, 0.001, -5.909], [3.775, 2.181, -5.91], [1.262, 2.18, -4.368], [5.035, 0.002, -4.367], [2.518, 0.003, -4.366], [3.779, 2.181, -4.366], [1.259, 0.728, -3.852], [0.005, 2.908, -3.854], [3.777, 0.728, -3.852], [2.518, 2.908, -3.853], [1.259, 0.727, -2.313], [0.0, 2.907, -2.313], [3.777, 0.727, -2.313], [2.518, 2.907, -2.313], [2.518, 1.454, -1.799], [1.259, 3.634, -1.799], [0.0, 1.454, -1.799], [-1.259, 3.634, -1.799], [2.518, 1.454, -0.257], [1.259, 3.634, -0.257], [0.0, 1.454, -0.257], [-1.259, 3.634, -0.257], [-1.259, 2.18, 0.257], [-2.518, 4.361, 0.257], [1.259, 2.18, 0.257], [0.0, 4.361, 0.257], [-1.259, 2.18, 1.799], [-2.518, 4.361, 1.799], [1.259, 2.18, 1.799], [0.0, 4.361, 1.799], [0.0, 2.907, 2.313], [1.259, 0.727, 2.313], [2.518, 2.907, 2.313], [3.777, 0.727, 2.313], [-0.005, 2.91, 3.851], [1.258, 0.728, 3.857], [2.52, 2.909, 3.852], [3.773, 0.733, 3.848], [1.257, 3.639, 4.36], [2.517, 1.457, 4.366], [-1.26, 3.638, 4.375], [-0.001, 1.455, 4.365], [1.254, 3.639, 5.898], [2.516, 1.46, 5.907], [-1.259, 3.635, 5.92], [-0.003, 1.457, 5.906], [1.259, 2.193, 6.415], [2.519, 0.008, 6.426], [2.508, 4.36, 6.42], [-1.258, 2.177, 6.431], [1.26, 2.189, 7.949], [-0.009, 4.357, 7.966], [2.508, 4.345, 7.962], [-1.256, 2.168, 7.977], [1.229, 0.749, 8.436], [3.77, 0.705, 8.495], [2.53, 2.887, 8.501], [0.009, 2.902, 8.481], [1.202, 0.765, 9.924], [0.011, 2.916, 10.029], [3.758, 0.692, 10.055], [2.542, 2.881, 10.071], [-1.222, 3.717, 10.462], [2.468, 1.376, 10.523], [-0.116, 1.502, 10.584], [1.329, 3.574, 10.614], [-1.007, 4.11, 11.792], [2.188, 0.931, 11.909], [-0.404, 1.665, 12.095], [1.601, 3.408, 12.12], [-1.534, 3.226, 13.414], [1.064, 1.899, 13.434], [3.576, 0.457, 13.43], [1.864, 0.392, 14.998], [1.857, 3.31, 15.032], [-0.643, 1.847, 15.031], [1.024, 1.845, 15.662], [3.543, 0.391, 15.661], [-1.491, 3.303, 15.667], [1.863, 0.394, 17.237], [-0.654, 1.849, 17.247], [1.865, 3.302, 17.246], [1.025, 1.849, 18.901], [-1.492, 3.303, 18.902], [3.542, 0.396, 18.901], [2.704, 1.849, 18.899], [0.186, 3.303, 18.898], [0.186, 0.395, 18.898], [1.861, 0.397, 20.562], [-0.656, 1.85, 20.563], [1.861, 3.304, 20.563], [1.022, 1.85, 22.14], [-1.496, 3.303, 22.14], [3.54, 0.396, 22.14], [1.86, 0.395, 22.786], [-0.658, 1.849, 22.786], [1.86, 3.302, 22.786], [1.02, 1.85, 24.364], [-1.496, 3.304, 24.364], [3.538, 0.397, 24.364], [1.861, 0.398, 26.032], [-0.657, 1.852, 26.028], [1.861, 3.305, 26.017], [2.7, 1.852, 26.029], [0.182, 3.305, 26.029], [0.182, 0.398, 26.029], [1.022, 1.865, 27.686], [-1.511, 3.302, 27.687], [3.547, 0.39, 27.687], [1.858, 0.398, 29.222], [-0.661, 1.851, 29.241], [1.857, 3.304, 29.314]]}, "structure_relaxed_in_r2scan": {"lattice_angstrom": [[5.035, 0.0, 0.0], [-2.518, 4.361, 0.0], [-0.644, -1.056, 43.774]], "species": ["B", "B", "B", "W", "W", "W", "B", "B", "B", "N", "N", "N", "N", "C", "C", "C", "C", "C", "C", "C", "C", "C", "C", "C", "C", "C", "C", "C", "C", "C", "C", "C", "C", "C", "C", "C", "C", "C", "C", "C", "C", "C", "C", "C", "C", "C", "C", "C", "C", "C", "C", "C", "C", "C", "C", "C", "C", "C", "C", "C", "C", "C", "C", "C", "C", "C", "C", "C", "C", "C", "C", "C", "C", "C", "C", "C", "C", "C", "C", "C", "C", "C", "C", "C", "C", "C", "C", "C", "C", "C", "C", "C", "C", "N", "N", "N", "N", "W", "W", "W", "B", "B", "B", "B", "B", "B", "W", "W", "W", "B", "B", "B", "B", "B", "B", "W", "W", "W", "B", "B", "B", "B", "B", "B", "W", "W", "W", "B", "B", "B", "B", "B", "B", "W", "W", "W", "B", "B", "B"], "cartesian_positions_angstrom": [[1.67, -0.004, -13.85], [1.678, 2.92, -13.854], [-0.829, 1.451, -13.851], [2.517, 1.458, -12.393], [-0.0, 2.907, -12.321], [0.0, -0.001, -11.811], [2.51, 0.034, -10.465], [1.295, 2.171, -10.466], [3.749, 2.156, -10.466], [3.753, 0.735, -9.985], [1.28, 0.746, -9.984], [2.523, 2.882, -9.982], [0.001, 2.906, -9.956], [3.788, 0.72, -8.492], [1.246, 0.722, -8.491], [2.522, 2.923, -8.491], [-0.001, 2.907, -8.454], [2.518, 1.455, -7.975], [1.267, 3.637, -7.971], [-0.0, 1.446, -7.966], [-1.265, 3.64, -7.967], [2.516, 1.452, -6.427], [1.26, 3.635, -6.426], [0.0, 1.452, -6.422], [-1.259, 3.636, -6.423], [2.519, -0.001, -5.909], [1.258, 2.181, -5.909], [0.0, -0.0, -5.906], [3.776, 2.18, -5.916], [1.257, 2.181, -4.367], [5.036, 0.0, -4.364], [2.517, -0.0, -4.368], [3.776, 2.181, -4.375], [1.26, 0.727, -3.855], [-0.002, 2.908, -3.854], [3.776, 0.728, -3.855], [2.518, 2.906, -3.856], [1.259, 0.727, -2.313], [0.0, 2.907, -2.313], [3.777, 0.727, -2.313], [2.518, 2.907, -2.313], [2.518, 1.454, -1.799], [1.259, 3.634, -1.799], [0.0, 1.454, -1.799], [-1.259, 3.634, -1.799], [2.518, 1.454, -0.257], [1.259, 3.634, -0.257], [0.0, 1.454, -0.257], [-1.259, 3.634, -0.257], [-1.259, 2.18, 0.257], [-2.518, 4.361, 0.257], [1.259, 2.18, 0.257], [0.0, 4.361, 0.257], [-1.259, 2.18, 1.799], [-2.518, 4.361, 1.799], [1.259, 2.18, 1.799], [0.0, 4.361, 1.799], [0.0, 2.907, 2.313], [1.259, 0.727, 2.313], [2.518, 2.907, 2.313], [3.777, 0.727, 2.313], [-0.001, 2.908, 3.853], [1.26, 0.728, 3.856], [2.52, 2.908, 3.854], [3.779, 0.73, 3.854], [1.258, 3.636, 4.36], [2.52, 1.455, 4.367], [-1.258, 3.635, 4.371], [0.002, 1.455, 4.373], [1.257, 3.639, 5.897], [2.517, 1.457, 5.908], [-1.259, 3.637, 5.913], [0.001, 1.458, 5.917], [1.264, 2.193, 6.416], [2.518, 0.003, 6.421], [2.512, 4.357, 6.42], [-1.26, 2.183, 6.43], [1.264, 2.191, 7.948], [-0.005, 4.363, 7.964], [2.514, 4.358, 7.959], [-1.244, 2.169, 7.982], [1.236, 0.751, 8.449], [3.774, 0.706, 8.495], [2.534, 2.898, 8.486], [0.02, 2.911, 8.486], [1.217, 0.768, 9.945], [0.018, 2.916, 10.036], [3.763, 0.694, 10.056], [2.554, 2.892, 10.062], [-1.216, 3.717, 10.469], [2.478, 1.394, 10.516], [-0.114, 1.504, 10.601], [1.338, 3.578, 10.624], [-0.997, 4.119, 11.799], [2.211, 0.953, 11.909], [-0.399, 1.667, 12.076], [1.6, 3.427, 12.103], [-1.53, 3.224, 13.423], [1.061, 1.907, 13.419], [3.594, 0.454, 13.426], [1.873, 0.395, 15.008], [1.863, 3.318, 15.03], [-0.625, 1.849, 15.035], [1.042, 1.848, 15.64], [3.547, 0.4, 15.643], [-1.485, 3.302, 15.635], [1.875, 0.402, 17.228], [-0.639, 1.848, 17.251], [1.871, 3.306, 17.254], [1.039, 1.853, 18.896], [-1.48, 3.306, 18.892], [3.553, 0.401, 18.898], [2.714, 1.851, 18.898], [0.198, 3.305, 18.899], [0.197, 0.399, 18.901], [1.877, 0.397, 20.56], [-0.642, 1.857, 20.569], [1.88, 3.31, 20.583], [1.04, 1.854, 22.164], [-1.478, 3.307, 22.16], [3.556, 0.4, 22.164], [1.874, 0.4, 22.779], [-0.642, 1.849, 22.78], [1.871, 3.304, 22.778], [1.036, 1.844, 24.37], [-1.469, 3.31, 24.372], [3.549, 0.41, 24.368], [1.876, 0.4, 26.061], [-0.641, 1.853, 26.055], [1.876, 3.308, 26.015], [2.715, 1.856, 26.041], [0.199, 3.307, 26.041], [0.196, 0.398, 26.045], [1.045, 1.873, 27.709], [-1.503, 3.305, 27.715], [3.563, 0.384, 27.712], [1.872, 0.398, 29.286], [-0.646, 1.851, 29.3], [1.871, 3.304, 29.322]]}}], "notes_on_the_results": {"notes": ["the search could add or remove atoms at the chemical potentials given, as if from a reservoir, and the interface energy includes what that gained; had the two crystals been their only source, with pure elements left over, the same cells would give 3.02 J/m², or less if those elements reacted in turn"]}, "run_times": ["structure search with the learned potential PET-MAD (139 atoms): 931 s on 16 vCPUs (Intel Xeon).", "r²SCAN relaxation in our DFT code (139 atoms): 234 s on 16 vCPUs (Intel Xeon).", "r²SCAN single point in our DFT code (139 atoms): 494 s on 16 vCPUs (Intel Xeon)."]}